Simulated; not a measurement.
{"formula": "B6O", "space_group": "R-3m", "property": "relaxed structure and ground state", "method": {"name": "PBE0", "program": "dft", "in_general": "The crystal is relaxed with density functional theory in a plane-wave PAW code, using PBE0, a hybrid functional with a quarter of exact exchange, with spin. DFT starts from a learned potential's guess (PET-MAD or PET-OMat) where that lies near the starting structure, and from the starting structure too where the guess goes far. A few collinear magnetic orders are tried wherever a moment survives, and the relaxation keeps the starting symmetry unless such an order lowers it. All this is at 0 K, for perfectly ordered crystals, without zero-point energy, spin–orbit coupling, a Hubbard U or long-range dispersion forces. Here r²SCAN relaxes each crystal first and searches its magnetic orders. PBE0 then relaxes it again on a coarser k-mesh, and its energy is corrected to the usual mesh by the change that r²SCAN shows between the two. In HSE06, where we tested it, that leaves an error of about 2 meV per atom in an insulator, and up to 20 in a metal. Where both functionals give a crystal no moments and a gap of over 0.15 eV, and r²SCAN shows that the coarser mesh displaces its structure, that is corrected in the same way."}, "structure": {"cell": {"a": 5.358, "c": 12.26}, "sites": [["B", "18h", 0.1104, 0.8896, 0.3876], ["B", "18h", 0.1578, 0.8422, 0.1405], ["O", "6c", 0, 0, 0.1223]], "relaxed_in": "PBE0", "starting_structure": "a measured one from the Crystallography Open Database", "before_relaxation": {"space_group": "R-3m", "cell": {"a": 5.374, "c": 12.331}, "sites": [["B", "18h", 0.1123, 0.8877, 0.3877], ["B", "18h", 0.152, 0.848, 0.138], ["O", "6c", 0, 0, 0.125]]}}, "values": {"volume_Å3_per_atom": 7.26, "density_g_per_cm3": 2.64, "formation_energy_eV_per_atom": -0.738, "band_gap_eV": 3.55, "least_direct_gap_eV": 3.55, "magnetic_order": "none"}, "measured": ["Measured at an unlisted temperature: a = 5.374 Å and c = 12.331 Å (AIP Conference Proceedings 231, 201, 1991; COD 1540089). The relaxed volume is 1.2% smaller. In the measured cell, the relaxed fractional coordinates put every atom within 0.07 Å of its measured place."], "notes_on_the_results": {"notes": ["Relaxed B₆O: space group R-3m, 14 atoms in the primitive cell, 7.26 Å³ per atom, 2.64 g/cm³", "Neighbours: B1 has 6 B (1 at 1.69, 4 at 1.77 and 1 at 1.80 Å). B2 has 1 O at 1.48 Å and 5 B (2 at 1.75, 2 at 1.77 and 1 at 1.80 Å). O has 3 B at 1.48 Å.", "Formation energy: −0.738 eV per atom, from α-rhombohedral B (space group R-3m) and O₂ molecules.", "Magnetism: no moments.", "r²SCAN had relaxed the crystal to 7.31 Å³ per atom.", "Band gap (PBE0): 3.55 eV, direct, at the zone-boundary point k = (0, 0, 1.5). On this structure r²SCAN's gap is 2.16 eV, and direct. Here k is in the reciprocal axes of the conventional cell."]}, "run_times": {"this_calculation": ["r²SCAN single point, 4 runs (14 atoms): from 3 s (4×4×4 k-mesh) to 8 s (432 k-points) on 4 vCPUs, summing to 22 s.", "r²SCAN relaxation (14 atoms, 108 k-points, 6 steps): 6 s on 4 vCPUs (Intel Xeon).", "PBE0 relaxation (14 atoms, 4×4×4 k-mesh, 6 steps): 18 s on 16 vCPUs (AMD EPYC).", "r²SCAN single point with band energies, 2 runs (14 atoms, 108 k-points): 5 s (bands at 66 k-points) and 6 s (bands at 3 k-points) on 4 vCPUs (AMD EPYC).", "PBE0 single point with band energies (14 atoms, 108 k-points, bands at 2 k-points): 14 s on 16 vCPUs (Intel Xeon).", "Together these used 11 vCPU-minutes."]}}